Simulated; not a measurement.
{"formula": "ZnCo2O4", "space_group": "Fd-3m", "property": "the gap's shift by zero-point motion and by warming, and its slope", "method": {"name": "the gap with temperature, starting from the crystal as relaxed in r²SCAN+U (U = 2.3 eV on Co)", "program": "VASP 6.6.1; our DFT code; the learned potential PET-OMAD; the learned potential PET-MAD", "settings": {"functional": "r2SCAN"}, "run_in": "r²SCAN", "by_quantity": ["band gap: r²SCAN+U's gap plus its shift to 300 K, by r²SCAN's harmonic phonons, and in part a learned potential's expansion of a structure that it relaxed and DFT didn't", "slope of the gap with temperature, zero-point shift of the gap: r²SCAN's harmonic phonons, and in part a learned potential's expansion of a structure that it relaxed and DFT didn't"], "in_general": "Second-order perturbation theory (Allen, Heine and Cardona, non-adiabatic) shifts the ground state's band edges by PBEsol's or r²SCAN's harmonic phonons, corrected for long polar waves. Thermal expansion comes from a learned potential, which relaxes the crystal itself, and its effect from the ground state's method. Anharmonicity, spin–orbit coupling and excitons are omitted. PBE's zero-point shifts mostly lie within 25% of measured ones (Miglio and others, 2020), and slopes are usually too gentle. A run that names no functional takes r²SCAN where the tool allows that for the crystal, and otherwise PBEsol. In our tests on 15 crystals, r²SCAN's zero-point shifts were 40% over measured ones at the median. PBEsol's shifts are ABINIT's or Quantum ESPRESSO 7.5's, with our own pseudopotentials. r²SCAN's are VASP's, from displaced supercells. Our scripts join the sums and work out α, the expansion, supercells' force constants and, outside ABINIT, the longest waves."}, "caution": "Some of these results are doubtful; see the notes after them.", "values": {"zero-point_shift_of_the_gap_with_r²SCAN's_phonons_in_meV": -239, "shift_of_the_gap_at_300_K_from_the_static_crystal's_with_r²SCAN's_phonons_in_meV": -287, "change_of_the_gap_with_temperature_near_300_K_with_r²SCAN's_phonons_in_meV/K": -0.339, "change_of_the_gap_with_temperature_near_300_K_at_a_fixed_lattice_with_r²SCAN's_phonons_in_meV/K": -0.316, "zero-point_shift_of_the_gap_at_a_fixed_lattice_with_r²SCAN's_phonons_in_meV": -226, "shift_of_the_gap_at_300_K_at_a_fixed_lattice_with_r²SCAN's_phonons_in_meV": -271, "band_gap_at_300_K_with_r²SCAN's_phonons_in_eV": 2.33, "Fröhlich_coupling_α_of_the_more_strongly_coupled_carrier_with_r²SCAN's_phonons": 2.0}, "structure": {"origin_choice": 2, "cell": {"a": 8.068}, "sites": [["Zn", "8a", 0.125, 0.125, 0.125], ["Co", "16d", 0.5, 0.5, 0.5], ["O", "32e", 0.2638, 0.2638, 0.2638]], "relaxed_in": "r²SCAN+U (U = 2.3 eV on Co)", "starting_structure": "a calculated one from the Materials Project"}, "notes_on_the_results": {"notes": ["The gap with temperature, by the non-adiabatic theory of Allen, Heine and Cardona in VASP, with r²SCAN's electrons and harmonic phonons in the ground state's own cell. Between the ground state's band edges this calculation has a gap of 1.62 eV.", "At a fixed lattice, zero-point motion moves the valence edge (at a point near k = (0.68, 0.68, 0)) by +150 meV and the conduction edge (at a point near k = (0.89, 0, 0)) by −76, and so the gap by −226. At 300 K these are +175, −96 and −271 meV.", "For comparison, the long-range field of polar phonons alone would bind a hole by 128 meV (α = 2, with ⟨√m⟩² = 8.7 electron masses), and an electron by 42 meV (α = 0.65, with ⟨√m⟩² = 0.92 electron masses). That is Fröhlich's αħω, with ε∞ = 6.8, ε₀ = 9.9 and a mean polar phonon of 64 meV. The Born charges and ε∞ are by perturbation theory in our DFT code, with r²SCAN.", "The phonons' mean energy is 54 meV. The atoms' root mean square displacements along one axis at 0 and 300 K are, in pm: O 4.7 and 6.1; Co 3.2 and 4.9; Zn 3.9 and 6.6.", "The thermal expansion is by the quasi-harmonic approximation to first order, in the learned potential PET-OMAD, on a structure that the potential relaxed and DFT didn't. Put on the ground state's own cell, it changes the volume by +0.84% at 0 K and +1.04% at 300 K. In r²SCAN+U that moves the gap by −13 and −16 meV, with a slope of −0.024 meV/K near 300 K. A second learned potential, PET-MAD, gives its own expansion, likewise of a structure that it relaxed, by which the gap in r²SCAN+U moves by −13 and −17 meV, with a slope of −0.025 meV/K. Such potentials' expansions are typically 10 to 20% off measurement.", "In all, the gap lies −239 meV from the static crystal's at 0 K, and −287 meV at 300 K. Near 300 K it changes by −0.339 meV/K: −0.316 by vibrations and −0.024 by expansion. With r²SCAN+U's static gap of 2.62 eV, that leaves 2.33 eV at 300 K.", "The phonons were calculated in one supercell, of 112 atoms and with one wave vector for its electrons, and interpolated to a mesh of 14×14×14, with a correction for longer polar waves. Halving that mesh moves the shifts at 0 and 300 K by 3 and 3 meV, and the slope by 0.00 meV/K. This calculation leaves out the ground state's Hubbard correction, without which the levels can come in another order, so a state that is shifted may not be the ground state's edge. The sum's broadening, of 20 meV, makes the polar phonons' part of the slope a tenth or two too steep. The valence edge's shift was taken 0.12 Å⁻¹ from it, at the nearest point that the sums' meshes hold, which makes it less sure."], "on_the_method": {"caveats": ["A second learned potential, PET-MAD, gives its own expansion, likewise of a structure that it relaxed, by which the gap in r²SCAN+U moves by −13 and −17 meV, with a slope of −0.025 meV/K. Such potentials' expansions are typically 10 to 20% off measurement."]}}, "run_times": {"this_calculation": ["Our DFT code, r²SCAN single point (14 atoms, 5×5×5 k-mesh): 6 s on 4 vCPUs (Intel Xeon).", "Our DFT code, r²SCAN DFPT permittivity and Born charges with their ground state (14 atoms, 5×5×5 k-mesh, further k-points of its own for the field's response): 7 s on 16 vCPUs (AMD EPYC).", "The learned potential PET-OMAD, relaxation, and quasi-harmonic phonons in supercells (14-atom unit cell): 2.1 min on 4 vCPUs (AMD EPYC).", "Our DFT code, r²SCAN+U single point, 7 runs (14 atoms, 7×7×7 k-mesh): 5 to 8 s each on 4 vCPUs, summing to 38 s.", "Our DFT code, r²SCAN+U single point with band energies, 8 runs (14 atoms, 7×7×7 k-mesh): from 6 s (bands at 26 k-points) to 11 s (bands at 1 k-point) on 4 vCPUs, summing to 53 s.", "The learned potential PET-MAD, relaxation, and quasi-harmonic phonons in supercells (14-atom unit cell): 2.0 min on 4 vCPUs (AMD EPYC)."]}}